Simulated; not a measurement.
{"formula": "Zn3V2O8", "space_group": "Cmce", "property": "Seebeck coefficient against doping and temperature", "of": {"carriers": "holes"}, "method": {"name": "Boltzmann equation at a constant relaxation time, on HSE06's bands with spin–orbit coupling, as our own script fitted them to its levels and r²SCAN's", "program": "The DFT code and BoltzTraP2 26.3.1", "known_error": "In our only tests with gaps over 1 eV in r²SCAN, on three oxides and TiCoSb, whose gaps reach 2.2 eV, it fell short of all 14 measured coefficients, typically by a third. Our checks add no k-points between the lines that a note describes, so a value can occasionally be off by several times what they show, above all where many bands cross near an edge, as in a supercell."}, "notes": ["Each mass is that of one parabolic band with as many holes and the same conductivity or Seebeck coefficient.", "The values without an axis are for grains of all orientations side by side.", "While one sign of carrier conducts, the coefficient depends on how the relaxation time changes with energy, and not on its length. The second set of values has scattering in proportion to the density of states, which in doped crystals missed measurements by more, nearly always falling short, and sometimes had the wrong sign.", "Doping only moves the Fermi level in the static crystal's bands, which is crude at 10²¹ per cm³. Phonon drag and polarons are left out, and whether the crystal can be so doped or so heated isn't calculated.", "The remaining notes are on the crystal's structure and ground state.", "In our tests on thirteen oxides of pentavalent V, the gap in r²SCAN was from 13% narrower than the measured one to 30% wider, and more often wider."], "structure": {"cell": {"a": 6.052, "b": 11.54, "c": 8.243}, "sites": [["Zn", "4a", 0, 0, 0], ["Zn", "8e", 0.25, 0.1361, 0.25], ["V", "8f", 0, 0.1223, 0.6202], ["O", "8f", 0, 0.0006, 0.7547], ["O", "8f", 0, 0.2501, 0.2277], ["O", "16g", 0.2284, 0.1183, 0.5011]], "relaxed_in": "r²SCAN", "starting_structure": "a calculated one from the Materials Project"}, "values": {"net_doping_per_cm3": [1e+18, 1e+19, 1e+20, 1e+21], "seebeck_coefficient_microvolt_per_K": {"300 K": [572, 375, 195, 86], "600 K": [701, 504, 311, 149], "900 K": [775, 577, 381, 199]}, "seebeck_coefficient_with_scattering_by_density_of_states_microvolt_per_K": {"300 K": [499, 302, 118, 15], "600 K": [603, 405, 212, 56], "900 K": [675, 477, 281, 103]}, "seebeck_coefficient_by_axis_microvolt_per_K": {"a": {"300 K": [582, 386, 206, 90], "600 K": [710, 512, 319, 152], "900 K": [779, 581, 384, 200]}, "b": {"300 K": [545, 348, 165, 79], "600 K": [688, 491, 302, 168], "900 K": [791, 593, 399, 228]}, "c": {"300 K": [568, 372, 191, 82], "600 K": [693, 496, 303, 141], "900 K": [766, 568, 371, 190]}}, "conductivity_over_relaxation_time_1e18_per_ohm_m_s": {"300 K": [0.017, 0.17, 1.6, 12], "600 K": [0.012, 0.12, 1.2, 9.7], "900 K": [0.0089, 0.089, 0.87, 7.6]}, "conductivity_over_relaxation_time_by_axis_1e18_per_ohm_m_s": {"a": {"300 K": [0.023, 0.23, 2.2, 19], "600 K": [0.019, 0.19, 1.8, 15], "900 K": [0.014, 0.14, 1.4, 12]}, "b": {"300 K": [0.0067, 0.066, 0.57, 2.9], "600 K": [0.004, 0.04, 0.38, 2.8], "900 K": [0.0029, 0.029, 0.29, 2.5]}, "c": {"300 K": [0.02, 0.2, 1.9, 13], "600 K": [0.014, 0.14, 1.4, 11], "900 K": [0.0099, 0.099, 0.97, 8.2]}}, "fermi_level_below_the_valence_band_top_eV": {"300 K": [-0.1, -0.04, 0.03, 0.14], "600 K": [-0.28, -0.16, -0.04, 0.11], "900 K": [-0.5, -0.32, -0.14, 0.05]}, "conductivity_mass_in_electron_masses": {"300 K": [1.7, 1.7, 1.8, 2.4], "600 K": [2.3, 2.3, 2.4, 2.9], "900 K": [3.2, 3.2, 3.2, 3.7]}, "seebeck_mass_in_electron_masses": {"300 K": [1.8, 1.8, 2.0, 3.0], "600 K": [2.5, 2.5, 2.6, 3.0], "900 K": [3.0, 3.0, 3.0, 3.2]}, "highest_power_factor_over_relaxation_time_1e10_W_per_m_K2_s": {"300 K": 8.6, "600 K": 22, "900 K": 30}, "doping_at_that_power_factor_per_cm3": {"300 K": 1e+21, "600 K": 1e+21, "900 K": 1e+21}, "seebeck_coefficient_at_that_power_factor_microvolt_per_K": {"300 K": 86, "600 K": 149, "900 K": 199}, "with_a_coefficient_of_at_least_100_microvolt_per_K": {"highest_power_factor_over_relaxation_time_1e10_W_per_m_K2_s": {"300 K": 8.3}, "doping_at_that_power_factor_per_cm3": {"300 K": 7e+20}, "seebeck_coefficient_at_that_power_factor_microvolt_per_K": {"300 K": 100}}, "gap_of_these_bands_eV": 4.32}, "ground_state": {"method": "r²SCAN", "program": "dft", "energy_above_hull_meV_per_atom": 0, "magnetic_order": "none"}, "notes_on_the_results": {"notes": ["The bands are r²SCAN's, corrected by a fit to HSE06's own levels at 38 k-points. Near the edges the fit misses a point that is left out of it by about 6 meV, on average.", "The bands have a gap of 4.32 eV, against a gap of 3.07 eV in r²SCAN with spin–orbit coupling.", "Within 0.3 eV of their top, the valence bands have maxima at the zone-boundary point k = (0, 1, 0) (one valley) and at Γ (one valley, 0.15 eV lower). Here k is in the reciprocal axes of the conventional cell. Valleys with a barrier of under 15 meV between them count as one. Where two bands cross, the interpolation can make the crossing look like a valley.", "The sums count the calculated bands' states within 1.2 eV of the band edges, with BoltzTraP2's limit on the Fermi function's argument (fd._FD_XMAX) set to 60. For the second set, our script finds the mean squared velocity at each energy in bins of 0.005 meV, on up to eight randomly shifted k-meshes.", "BoltzTraP2 interpolated the bands from 360 k-points that symmetry leaves distinct, and misses further points near the edges by about 2 meV. The crystal's lattice planes lie up to 8.2 Å apart, so each k-point near a band edge was put on a line of 16 across the zone, at right angles to those planes. As a check, the sums were repeated with lines of half as many, and with a Fourier series that is smoother from one line to the next, each time with other random shifts. That changes the given tables of Seebeck coefficients and conductivities by 4% or less, with a coefficient's size taken as at least 86 μV/K and at most 500.", "The highest power factor is sought among the dopings of 10¹⁷ to 10²¹ per cm³ that give the coefficient the carriers' own sign, and leave the Fermi level within 0.5 eV of the gap. At 300, 600 and 900 K it is still rising at one of those limits. At 300 K its coefficient is under 100 μV/K in size, so the carriers' own conduction of heat would leave a poor thermoelectric."]}, "run_times": {"this_property": ["r²SCAN+SOC single point with band energies, 9 runs (26 atoms, 45 k-points): from 19 s (bands at 8 k-points) to 3.4 min (bands at 61 k-points) on 16 vCPUs, summing to 11 min.", "Gaussian-process model of a hybrid's correction to the bands, 3 runs: 1 to 3 s each on 4 vCPUs (AMD EPYC), summing to 6 s.", "HSE06+SOC single point with band energies, 5 runs (26 atoms, 18 k-points, bands at 6 k-points, light settings): 1.9 to 3.9 min each on 32 vCPUs (AMD EPYC), summing to 14 min.", "BoltzTraP2, band interpolation and Boltzmann transport, 3 runs (26 atoms, 24 bands): from 35 s (183 irreducible k-points) to 45 s (360 irreducible k-points) on 4 vCPUs (AMD EPYC), summing to 1.9 min.", "BoltzTraP2, band interpolation and search for valleys (26 atoms, 24 bands, 123 irreducible k-points): 3 s on 4 vCPUs (AMD EPYC).", "Together these used 10 vCPU-hours."]}}